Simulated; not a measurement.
{"formula": "Tl2Rh2PuO6", "space_group": "C2/m", "property": "refractive index and optical absorption", "method": {"name": "r²SCAN by independent particles, moved to HSE06's gap, without excitons, local fields, phonons or spin–orbit coupling", "program": "dft", "known_error": "In our test on PbTe, whose gap spin–orbit coupling nearly closes, this method falsely made it a solar cell of 28% efficiency."}, "notes": ["Spin–orbit coupling, which is left out, splits a partly filled f shell, and may change the gap and this spectrum markedly.", "The onsets share the error of HSE06's gap. We have no test on such magnets, and in our tests on four magnetic dioxides of actinides HSE06 missed the measured gap by 0.3 eV on average.", "The remaining notes are on the crystal's structure and ground state.", "A partly filled 5f shell has several states in r²SCAN, and a calculation can end in one that is up to 0.1 eV per atom above the lowest, with another gap and another ranking of the magnetic orders.", "r²SCAN puts the filled 5f levels of plutonium too high and the empty ones too low, so the real gap may be much wider than r²SCAN's, as it was by 1.5 to 2 eV in our tests of three dioxides.", "r²SCAN can choose the wrong magnetic order, or give one to a crystal that really has none."], "caution": "Some of these results are doubtful; see the notes after them.", "values": {"refractive_index_at_long_wavelengths": 2.74, "electronic_permittivity": 7.52, "refractive_index_at_589_nm": 2.29, "refractive_index_at_589_nm_by_polarisation": {"at 33° from c": 2.16, "at 33° from a": 2.33, "along b": 2.39}, "birefringence_at_long_wavelengths": 0.298, "birefringence_at_589_nm": 0.232, "abbe_number": null, "onset_of_direct_absorption_at_1_per_μm_eV": 1.71, "onset_above_band_gap_eV": 0.27, "onset_of_direct_absorption_at_10_per_μm_eV": 1.71, "direct_absorption_at_589_nm_per_μm": 9.5, "efficiency_of_an_ideal_solar_cell_0.5_μm_thick_by_direct_absorption_percent": 23.0}, "structure": {"cell": {"a": 5.416, "b": 9.639, "c": 6.616, "beta": 89.97}, "sites": [["Tl", "4g", 0, 0.3351, 0], ["Rh", "4h", 0, 0.3344, 0.5], ["Pu", "2c", 0, 0, 0.5], ["O", "4i", 0.3594, 0, 0.6675], ["O", "8j", 0.1734, 0.1791, 0.3378]], "relaxed_in": "r²SCAN", "starting_structure": "a calculated one from the Alexandria database"}, "ground_state": {"method": "r²SCAN", "program": "dft", "energy_above_hull_meV_per_atom": 58, "magnetic_order": "antiferromagnetic", "kind_of_order_is_decided_in_this_method": false}, "notes_on_the_results": {"notes": ["Spin–orbit coupling takes much of r²SCAN's gap, so this spectrum, which lacks it, may be far from the real one.", "Every transition is moved up by 1.54 eV, which makes the least direct gap 1.71 eV, as in HSE06. The band gap in HSE06 is 1.44 eV, and without phonons nothing is absorbed between the two.", "The transition across r²SCAN's least direct gap is weak: its Kane energy 2|p|²/m is 0.05 eV, as a mean over polarisations. No transition at that point up to 3.0 eV higher has a mean Kane energy of 1 eV. But absorption is strong just above that gap, so the transition across the least direct gap doesn't describe the edge.", "Up to 9 eV, the mean ε₂, smoothed by 0.1 eV, has peaks of 6.9 at 1.8 eV, 5.1 at 3.7 eV, 5.6 at 4.3 eV and 8.2 at 6.9 eV.", "Light of 589 nm lies above the direct gap, so the index there is the real part of a complex one, which we haven't tested and which can change fast with the wavelength. The mean index rises by 0.3051 from 656 to 486 nm, for an Abbe number of 4.3, which doesn't count, since the crystal absorbs at or near those wavelengths.", "Sunlight (AM1.5G) offers 31.3 mA/cm² above the band gap of 1.44 eV, of which a film 500 nm thick on a mirror, with no reflection at its front, absorbs 22.0 by direct transitions. With only the radiative loss of a perfect absorber with that gap, a film's efficiency would be 23.0%. That is as uncertain as the absorption near the edge.", "The shift exceeds the gap that it corrects, so the strength of the absorption near the edge is uncertain. Where that absorption is strong, the index is uncertain too, even at long wavelengths. In a magnet one shift for all transitions is crude, and those within an ion's own shell, which colour many such crystals, are missing. With Tl and Pu, spin–orbit coupling could lower the edge by anything from almost nothing to about 1.2 eV, and no value from this spectrum is corrected for that. If p, d or f levels of Tl and Pu form a band edge, spin–orbit coupling mixes them, which can brighten a weak or forbidden transition, though not one that parity forbids. r²SCAN misplaces the f levels of Pu, so the transitions from or to them are unreliable.", "The remaining notes are on the crystal's structure and ground state.", "The ground state's moments on plutonium are the spins alone, without the orbital moments that spin–orbit coupling brings. The real moments on plutonium, and their order, may be quite different, or they may vanish.", "The magnetic order is undecided, since the lowest states are too close to rank with confidence."]}, "run_times": {"this_property": ["HSE06 single point with band energies, 2 runs (22 atoms, 24 k-points, bands at 7 k-points, spin-polarised): 5.2 to 8.8 min each on 16 vCPUs.", "PBEsol+U single point, 2 runs (22 atoms, 8 k-points, spin-polarised): 19 to 32 s each on 4 vCPUs (Intel Xeon).", "PBEsol+U search for the lowest filling of the orbitals (22 atoms, 8 k-points, spin-polarised, light settings): 2.1 min on 4 vCPUs (Intel Xeon).", "r²SCAN single point with independent-particle optics, stopped by an error (22 atoms, 270 k-points, 116 empty bands, spin-polarised): 1.9 min on 16 vCPUs (AMD EPYC).", "r²SCAN single point with independent-particle optics, 3 runs (22 atoms, 270 k-points, spin-polarised): from 3.7 min (1 k-point for the optics, 70 empty bands) to 58 min (116 empty bands, k·p interpolation between the k-points) on 16 vCPUs (Intel Xeon), summing to 77 min.", "Together these used 25 vCPU-hours."]}}